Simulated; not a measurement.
{"material": "amorphous SiO₂/largely crystalline HfO₂ with an oxide layer of 50% Ge and 50% Ho", "family": "dipole layers between amorphous silica and largely crystalline hafnia", "design": {"dopant": "Ho", "codopant": "Ge", "share": 50}, "added_cations_1e14_per_cm2": {"Ge": 3.63, "Ho": 3.63}, "method": "Learned potentials made this structure. NEP89 quenched the two films, and PET-MAD relaxed them, and then, with every mass set to 25 u, melted the middle of the stack at 5000 K, held it at 3200 K for 4.5 ps, cooled it to 1400 K in 9 ps and then to 100 K, and relaxed it. r²SCAN in our DFT code at 500 eV (PAW, Γ point, dipole correction) then relaxed it for up to 12 steps, towards 0.12 eV/Å. Atoms tagged 0 stayed where the potentials put them, and those tagged 2 moved as one body. The undoped stacks' and crystalline oxides' values were calculated beforehand in our DFT code, with the same PAW files. A threshold shift is the vacuum step of a blank, which is the same stack with a layer of HfO₂, less this stack's. The learned potential is poor for open 4f shells, so it melted Y in place of Ho, and only the DFT relaxation tells the two apart. There Ho is trivalent, with its 4f electrons held in the core, so their levels are left out of the gap.", "check_against_measurements": "This method missed its check: for six elements, differences between mean shifts were 0.32 V off, where 0.25 was allowed and predicting no change gives 0.44. That supports a large change's direction, and not its size. The other quantities are unchecked. No measured shift was compared for Ge. No measured shift was compared for Ho.", "limits": "There is no silicon channel, gate metal or fixed charge, and the layer was put at the interface by hand. The potentials have no explicit long-range electrostatics. PET-MAD's energies favour large dipoles more than r²SCAN's do, so it probably exaggerates differences between layers. The slab's free faces can set its gap. The melt's height is fixed by an assumed volume for each oxide, which the added thickness mostly repeats.", "note": "This is one small glass. Its step scatters from glass to glass by 0.6 to 1.2 V, depending on the layer, so only the mean of many is a prediction. A state's shares are as our DFT code divides it among the atoms, and another division would give other shares.", "caution": "Some of these results are doubtful; see the notes after them.", "zero_of_the_shifts": "The blank only adds HfO₂ to HfO₂, which should shift nothing, yet its vacuum step lies 0.26 ± 0.05 V from that of the stack with no layer, for an unknown cause. So the zero of these shifts is unsure by about that much, and those from the blank were mostly more negative than the measured ones. This layer's mean shift is negative from the blank and positive from the stack with no layer, so the calculation doesn't show which way it moves a threshold.", "threshold_shift_of_all_cells_V": {"mean": -0.225, "standard_error": 0.069, "cells": 126, "mean_from_the_stack_with_no_layer": 0.033}, "r2SCAN": {"vacuum_step_hafnia_less_silica_eV": -0.917, "slab_gap_eV": 4.108, "highest_filled_state_shares": {"O": 0.95, "Si": 0.0, "Hf": 0.04, "Ge": 0.0, "Ho": 0.01}, "lowest_empty_state_shares": {"O": 0.6, "Si": 0.09, "Hf": 0.1, "Ge": 0.11, "Ho": 0.1}, "threshold_shift_V": 0.033, "largest_force_left_eV_per_angstrom": 1.567, "dopants": {"Ge": {"effective_coordination_number": 4.17, "oxygen_bond_angstrom": 1.777, "share_of_its_oxygens_on_Si": 0.31, "share_of_its_oxygens_on_Hf": 0.56}, "Ho": {"effective_coordination_number": 5.26, "oxygen_bond_angstrom": 2.242, "share_of_its_oxygens_on_Si": 0.22, "share_of_its_oxygens_on_Hf": 0.78}}, "Si_O_Si_bridges": 45, "oxygens_on_one_Si": 7, "O_O_bonds": 0}, "structure_from_the_learned_potentials": {"cell_angstrom": [10.5, 10.5, 29.0], "elements": "O Si O O O O Si O O O Si O O Si O O Si Si Si O O Si O O O Si Si O Si O O O Si O O Si Si O O Si O Si O Si O O O O Si Si O O Si O O Si O O Si O O O O O O O Si O O O Si O O O Hf O O O O O Hf O O Hf O O Hf O O O Hf O O O Hf O O O Hf O Hf O O O O O O O O O O O Hf O O Hf Hf Hf O O Hf O O Hf Hf Hf Hf Hf Hf Hf O O O Hf Hf Hf O O O O O O Hf O Ge O Ge O O Ho O Ho O O O Ge O O O O O Ho O Ho Ge O", "tags": "0100100010110011011101001011001101001001100010000001001000010111011011111122122211121122122121122121112221121222221121222221212221111111211112121111111111111111111111", "positions_angstrom": [[7.891, 5.193, 6.271], [9.33, 1.799, 10.347], [6.822, 0.282, 8.001], [1.609, 0.13, 7.952], [1.846, 1.568, 10.248], [0.536, 1.276, 5.83], [8.693, 3.921, 6.935], [8.406, 7.182, 7.972], [1.606, 7.506, 14.705], [0.491, 7.145, 7.865], [8.809, 4.689, 10.044], [7.809, 1.706, 9.827], [2.058, 3.404, 5.321], [9.74, 7.282, 8.911], [9.668, 6.096, 10.065], [7.055, 8.922, 9.885], [4.563, 2.6, 8.21], [0.533, 8.566, 15.217], [3.238, 5.106, 11.406], [7.289, 4.99, 10.559], [5.439, 8.671, 7.704], [9.973, 9.332, 11.166], [3.94, 5.146, 5.183], [1.858, 6.798, 5.592], [3.21, 5.374, 16.641], [4.308, 0.776, 5.881], [6.013, 5.951, 10.894], [10.116, 9.438, 14.249], [6.03, 9.64, 8.855], [7.02, 7.79, 5.798], [2.816, 7.782, 9.821], [3.495, 8.885, 12.087], [7.302, 1.797, 8.267], [9.814, 8.742, 9.655], [4.41, 7.724, 5.437], [0.564, 7.515, 6.268], [7.105, 8.672, 11.485], [9.622, 7.086, 5.641], [4.414, 2.258, 5.132], [3.137, 2.254, 10.966], [9.737, 0.536, 11.381], [1.221, 1.483, 8.754], [6.127, 2.892, 8.308], [3.434, 6.524, 5.918], [4.845, 5.216, 11.778], [3.928, 3.719, 7.255], [5.436, 10.142, 5.524], [4.317, 1.161, 7.473], [8.194, 6.815, 6.392], [3.628, 3.622, 5.666], [8.135, 2.38, 6.983], [0.92, 8.726, 11.609], [0.884, 2.815, 6.25], [3.536, 6.479, 7.528], [10.137, 1.483, 9.001], [1.424, 10.497, 6.33], [8.848, 4.271, 8.496], [2.868, 0.084, 5.593], [5.616, 8.594, 6.088], [9.463, 3.372, 10.86], [0.703, 9.109, 6.011], [6.592, 7.177, 11.794], [3.865, 1.186, 11.958], [4.808, 10.195, 9.786], [10.112, 3.799, 6.162], [4.084, 2.64, 9.734], [3.663, 6.56, 9.108], [1.507, 2.741, 7.767], [5.246, 6.563, 9.588], [2.444, 6.408, 12.023], [2.358, 7.942, 11.4], [3.05, 5.22, 9.796], [4.596, 8.892, 16.19], [6.658, 0.718, 20.244], [10.176, 0.623, 22.338], [8.428, 10.007, 22.051], [10.078, 0.792, 20.263], [6.676, 9.685, 23.863], [8.427, 7.283, 21.859], [8.423, 2.033, 21.852], [9.9, 3.254, 16.29], [10.4, 3.252, 19.858], [9.579, 5.074, 15.351], [4.925, 8.537, 23.44], [10.116, 6.042, 20.288], [6.742, 8.593, 19.757], [1.424, 8.539, 23.444], [1.424, 4.76, 22.054], [5.181, 3.18, 18.101], [4.925, 10.008, 22.048], [8.424, 3.284, 23.438], [6.689, 6.0, 20.223], [8.426, 4.758, 22.052], [8.32, 3.309, 17.84], [8.49, 7.382, 19.794], [3.176, 1.992, 23.807], [3.18, 7.243, 23.816], [6.786, 7.413, 15.198], [6.675, 5.872, 22.342], [3.28, 1.141, 20.195], [8.388, 6.424, 16.162], [8.266, 6.239, 18.14], [4.923, 4.76, 22.052], [6.672, 7.244, 23.811], [6.674, 1.992, 23.805], [2.376, 3.334, 18.808], [6.844, 3.263, 19.989], [4.921, 7.284, 21.856], [3.672, 8.523, 19.117], [4.923, 2.033, 21.852], [10.172, 1.991, 23.81], [1.424, 10.008, 22.051], [3.175, 0.623, 22.336], [1.422, 7.286, 21.861], [6.881, 0.032, 15.106], [8.606, 2.161, 19.635], [8.426, 8.536, 23.442], [4.828, 7.026, 19.713], [3.174, 9.685, 23.864], [1.422, 2.036, 21.854], [4.924, 3.284, 23.437], [10.177, 9.683, 23.867], [10.172, 7.241, 23.82], [1.352, 8.256, 19.678], [10.174, 5.874, 22.345], [1.312, 1.642, 19.585], [1.423, 3.286, 23.44], [6.677, 0.621, 22.336], [3.174, 5.874, 22.344], [3.213, 3.39, 16.815], [1.725, 10.08, 18.8], [2.88, 1.199, 16.745], [7.857, 0.876, 18.116], [6.824, 4.712, 18.522], [3.484, 9.838, 17.622], [5.114, 1.966, 19.734], [6.674, 4.432, 23.865], [3.18, 5.991, 20.232], [5.184, 0.326, 18.222], [0.116, 4.691, 17.671], [4.78, 3.463, 15.535], [10.174, 4.432, 23.868], [1.052, 4.913, 19.325], [3.173, 4.432, 23.867], [6.331, 9.034, 15.846], [6.954, 4.855, 16.354], [6.84, 10.048, 18.716], [6.146, 9.79, 12.212], [9.996, 7.671, 16.163], [1.183, 5.906, 16.129], [8.638, 8.863, 12.006], [5.103, 5.768, 15.798], [0.134, 1.475, 15.091], [9.938, 8.647, 19.601], [1.401, 6.866, 18.352], [4.553, 10.141, 11.518], [5.356, 6.113, 18.018], [1.446, 9.621, 16.192], [1.467, 3.551, 15.845], [2.75, 3.603, 11.802], [8.333, 2.453, 15.142], [6.593, 2.332, 16.341], [0.302, 1.687, 17.666], [8.846, 0.588, 14.123], [1.155, 0.867, 16.354], [7.222, 8.897, 17.34]]}, "structure_after_r2SCAN": {"cell_angstrom": [10.5, 10.5, 29.0], "elements": "O Si O O O O Si O O O Si O O Si O O Si Si Si O O Si O O O Si Si O Si O O O Si O O Si Si O O Si O Si O Si O O O O Si Si O O Si O O Si O O Si O O O O O O O Si O O O Si O O O Hf O O O O O Hf O O Hf O O Hf O O O Hf O O O Hf O O O Hf O Hf O O O O O O O O O O O Hf O O Hf Hf Hf O O Hf O O Hf Hf Hf Hf Hf Hf Hf O O O Hf Hf Hf O O O O O O Hf O Ge O Ge O O Ho O Ho O O O Ge O O O O O Ho O Ho Ge O", "tags": "0100100010110011011101001011001101001001100010000001001000010111011011111122122211121122122121122121112221121222221121222221212221111111211112121111111111111111111111", "positions_angstrom": [[7.891, 5.193, 6.271], [9.329, 1.823, 10.218], [6.822, 0.282, 8.001], [1.609, 0.13, 7.952], [1.801, 1.577, 10.256], [0.536, 1.276, 5.83], [8.693, 3.921, 6.935], [8.406, 7.182, 7.972], [2.043, 7.954, 13.495], [0.491, 7.145, 7.865], [8.832, 4.688, 10.041], [7.788, 1.753, 9.814], [2.058, 3.404, 5.321], [9.74, 7.282, 8.911], [9.693, 6.078, 10.054], [7.029, 8.887, 9.876], [4.563, 2.6, 8.21], [1.106, 9.063, 14.216], [3.284, 5.032, 11.41], [7.314, 4.934, 10.555], [5.439, 8.671, 7.704], [10.043, 9.334, 11.204], [3.94, 5.146, 5.183], [1.858, 6.798, 5.592], [3.975, 5.89, 15.663], [4.308, 0.776, 5.881], [6.041, 5.906, 10.848], [10.631, 9.79, 13.179], [6.03, 9.64, 8.855], [7.02, 7.79, 5.798], [2.917, 7.666, 9.981], [3.726, 8.787, 12.052], [7.302, 1.797, 8.267], [9.749, 8.728, 9.664], [4.41, 7.724, 5.437], [0.564, 7.515, 6.268], [7.153, 8.632, 11.47], [9.622, 7.086, 5.641], [4.414, 2.258, 5.132], [3.138, 2.195, 10.964], [9.715, 0.587, 11.22], [1.221, 1.483, 8.754], [6.127, 2.892, 8.308], [3.434, 6.524, 5.918], [4.894, 5.187, 11.762], [3.928, 3.719, 7.255], [5.436, 10.142, 5.524], [4.317, 1.161, 7.473], [8.194, 6.815, 6.392], [3.628, 3.622, 5.666], [8.135, 2.38, 6.983], [1.024, 8.726, 11.317], [0.884, 2.815, 6.25], [3.536, 6.479, 7.528], [10.117, 1.527, 8.872], [1.424, 10.497, 6.33], [8.848, 4.271, 8.496], [2.868, 0.084, 5.593], [5.616, 8.594, 6.088], [9.497, 3.353, 10.835], [0.703, 9.109, 6.011], [6.648, 7.112, 11.768], [3.854, 1.119, 11.941], [4.838, 10.25, 9.769], [10.112, 3.799, 6.162], [4.069, 2.59, 9.722], [3.678, 6.521, 9.137], [1.507, 2.741, 7.767], [5.297, 6.461, 9.52], [2.495, 6.272, 12.109], [2.395, 7.9, 11.643], [3.096, 5.143, 9.798], [5.357, 9.558, 15.534], [7.667, 1.284, 19.29], [11.152, 1.146, 21.378], [9.405, 10.53, 21.091], [11.063, 1.34, 19.331], [7.653, 10.208, 22.903], [9.404, 7.807, 20.899], [9.4, 2.557, 20.892], [10.713, 3.777, 15.386], [11.377, 3.832, 18.962], [10.351, 5.616, 14.477], [5.902, 9.061, 22.48], [11.093, 6.626, 19.32], [7.712, 9.155, 18.783], [2.401, 9.062, 22.484], [2.401, 5.284, 21.094], [6.101, 3.804, 17.184], [5.902, 10.531, 21.088], [9.401, 3.808, 22.478], [7.606, 6.554, 19.26], [9.402, 5.282, 21.091], [9.204, 3.887, 16.93], [9.43, 7.91, 18.833], [4.153, 2.515, 22.847], [4.156, 7.767, 22.856], [7.418, 7.99, 14.358], [7.652, 6.396, 21.382], [4.296, 1.575, 19.059], [9.107, 6.966, 15.208], [9.142, 6.78, 17.168], [5.9, 5.283, 21.092], [7.649, 7.768, 22.851], [7.651, 2.516, 22.845], [3.303, 3.882, 17.842], [7.807, 3.828, 19.071], [5.898, 7.808, 20.896], [4.524, 9.151, 18.409], [5.9, 2.557, 20.891], [11.148, 2.514, 22.85], [2.401, 10.532, 21.091], [4.151, 1.146, 21.376], [2.398, 7.81, 20.901], [7.536, 0.682, 14.306], [9.6, 2.717, 18.699], [9.403, 9.06, 22.482], [5.747, 7.591, 18.759], [4.15, 10.208, 22.904], [2.398, 2.559, 20.894], [5.9, 3.808, 22.477], [11.154, 10.207, 22.907], [11.149, 7.765, 22.86], [2.235, 8.788, 18.7], [11.151, 6.398, 21.385], [2.256, 2.222, 18.663], [2.4, 3.81, 22.48], [7.654, 1.145, 21.376], [4.15, 6.398, 21.384], [3.926, 3.891, 15.81], [2.543, 10.643, 17.738], [3.622, 1.68, 15.837], [9.042, 1.362, 17.226], [7.7, 5.259, 17.583], [4.516, 10.616, 17.052], [6.149, 2.574, 18.795], [7.651, 4.956, 22.905], [4.146, 6.497, 19.263], [6.315, 1.052, 17.238], [1.047, 5.229, 16.737], [5.544, 3.959, 14.611], [11.151, 4.955, 22.907], [2.022, 5.478, 18.362], [4.15, 4.956, 22.907], [7.036, 9.631, 15.002], [7.735, 5.383, 15.408], [7.923, 10.626, 17.764], [6.21, 9.757, 12.195], [10.755, 8.159, 15.27], [1.948, 6.407, 15.157], [8.682, 8.793, 11.957], [5.875, 6.268, 14.856], [0.82, 1.864, 14.375], [10.831, 9.206, 18.576], [2.326, 7.43, 17.365], [4.623, 10.117, 11.495], [6.211, 6.696, 17.052], [2.06, 10.048, 15.102], [2.237, 4.112, 14.807], [2.802, 3.535, 11.81], [9.091, 3.089, 14.266], [7.317, 2.947, 15.402], [1.176, 2.29, 16.831], [9.503, 1.141, 13.449], [1.887, 1.209, 15.607], [8.145, 9.505, 16.347]]}, "notes_on_the_results": {"known_limit": "Where our DFT code holds a lanthanide's 4f shell in the core, it uses pslibrary's PAW files with an added f projector. That projector was set by agreement with VASP, so a repeat in VASP isn't wholly independent. "}, "run_times": ["melt and quench of 2 cells with the learned potential PET-MAD, 64 runs (166 atoms): 2,345 to 5,804 s each on 4 vCPUs (AMD EPYC, Intel Xeon).", "r²SCAN relaxation in our DFT code, 127 runs (166 atoms): 104 to 1,293 s each on 16 vCPUs (AMD EPYC, Intel Xeon).", "HSE06 single point in our DFT code, 4 runs (166 atoms): 643 to 992 s each on 16 vCPUs (AMD EPYC)."]}